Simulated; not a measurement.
{"property": "capture of carriers at a defect's level", "host": "monoclinic HfO₂", "formula": "HfO2", "space_group": "P2_1/c", "defect": "Al on a site of Hf next to S on a site of O", "symbol": "Al_Hf–S_O", "level": "(+3/+2)", "lies_on": "site 2 of O's 2 kinds (3 Hf at a mean 2.08 Å in the crystal)", "series": ["Capture at the levels of Al_Hf–S_O in monoclinic HfO₂", "Capture at the (+3/+2) level of Al_Hf in monoclinic HfO₂, alone and with a neighbouring defect", "Capture at the (+3/+2) level of S_O in monoclinic HfO₂, alone and with a neighbouring defect"], "method": "Every value is calculated by DFT, and not measured, in our plane-wave PAW DFT code. Each is under its method's name: the screened hybrid HSE06; DD-r²SCAN, which is r²SCAN with a share of 1/ε∞ = 0.22 of unscreened exact exchange; the middle-range hybrid HISS; or plain r²SCAN, whose gap is too narrow. The cell has 144 sites, on r²SCAN's lattice, with one mean-value k-point and smooth cutoffs centred on 510 eV (HSE06 and HISS) and 540 eV (DD-r²SCAN and r²SCAN). Each charge's start came from a search of many sites, shapes and spins in r²SCAN and HSE06, on an earlier build. HSE06 relaxed those starts. To find two states that a downhill path joins, one charge's structure is then given the other charge and relaxed. Each method relaxed both states at those spins, and followed each along the line through the minima, with closed shells kept unpolarised. Lower electronic states were searched for at both minima's structures, and not at the other points. The points take a looser SCF tolerance than the default, which moved a test's energy by under 0.2 meV. Where the carrier leaves its orbital on the defect, the difference of the two curves is extended as a straight line. Levels have Kumagai and Oba's correction (Phys. Rev. B 89, 195205), and count from that method's own band edges. The ions beyond the cell are added, as a second vibration that a point charge displaces, to the relaxation energies, Huang–Rhys factors, light, barriers and cross-sections. Cross-sections follow Alkauskas, Yan and Van de Walle (Phys. Rev. B 90, 075202), on each method's anharmonic curves. All take HSE06's electron–phonon coupling with the bands within 26 meV of the edge, uncorrected for the cell's charge, and a point charge's Sommerfeld factor at HSE06's harmonic mean mass. That analysis is by our own code. There is no spin–orbit coupling, dispersion term, vibrational entropy or narrowing of the gap by vibrations.", "lab_check": {"result": "This kind missed most of the marks that were set before it was compared with measurements. Only its levels passed. The figures are HSE06's, mostly for Si, Ge and GaN, and no gate oxide or silicon nitride was checked.", "levels": "Passed in HSE06 and DD-r²SCAN, and missed in the other two. 55 of 57 were found, and missed by 0.13 eV on average (10% of the gap), and by up to 0.67. DD-r²SCAN's missed by 0.13, HISS's by 0.18 and r²SCAN's by 0.28. Differences within a host missed by 0.14 eV, which is 90% of their mean size, though those over 0.2 eV had the right sign in 93% of pairs. The only three in oxides (Ga₂O₃ and ZnO) were all about 0.4 eV too shallow (34 to 71% of their depth). HSE06's gaps of GaN and AlN are 8% too narrow, and the other hybrids' 5 to 16% too wide. Oxides' gaps may be further off.", "relaxation_energies": "Missed. 20 were too large by 0.17 eV on average (53% of the measured mean), as an offset and not a factor, and the other hybrids' were larger still. In GaN about 0.07 eV of that comes from how the measured ones are defined. Changes within a host were good to 28%, and those over 0.1 eV had the right sign in 96% of pairs. Ten phonon energies were 37% too low, largely as they leave out the ions beyond the cell.", "light": "Missed. All 16 energies were too low, by 0.45 eV on average (17%; DD-r²SCAN's missed by 12% and HISS's by 11%) and by up to 1.3 in ZnO, though changes over 0.2 eV within a host all had the right sign. Ten widths in GaN were within 11% on average, but their order was unreliable.", "cross_sections": "Missed badly. 30 of 44 got a value. The 16 that release under three times their relaxation energy were off by a median factor of 10, and by up to 10⁵. The other 14 were off by a median factor of about 6,000, and by up to 10¹⁰ or more, nearly all too low, as were all 7 at attractive centres.", "barriers": "Missed. The cross-sections' own had a value for only 11, which missed by 0.02 eV on average, or as much as their size. Of the 16 classical barriers on the curves, 8 were under 0.1 eV, and the rest were 0.12 to 2.3 eV. So a high barrier or a small cross-section here doesn't show that the real capture is slow."}, "known_error": "A random sample, of 69 levels of 25 defects, was repeated in HSE06 in a cell about twice as large, at one k-point. In gaps over 2 eV the levels moved by 0.3% of the gap on average, the relaxation energies by 1.5% of their mean and the barriers by 5% of theirs. In narrower gaps those were 1.3%, 7% and 27%, the last mostly in a few cases. Cross-sections typically moved under twofold, but at worst by over 10⁵ (in Ge). By the later, fuller set of those repeats, about one in nine distances between the minima, and one in seven Huang–Rhys factors, moved by 10% or more. Searching 26 crossings in all coordinates changed their barriers by about 20% of their mean, and lowered 5 by over 0.1 eV. In a small cell, VASP's HSE06 repeated 172 sums of the two relaxation energies to 0.3% of their mean in the wider gaps, and to 0.5% in the narrower. In one more it ended in another electronic state, and was 55% higher. A barrier that rests on an extended curve is rough. Searching 61 defects again, with three times the random moves, found a lower state at 7 of their 183 stable charges (4%).", "definitions": "Q is the mass-weighted distance along the straight line from the higher charge's minimum (x = 0) to the lower's (x = 1). A charge's relaxation energy is its energy at the other's structure above its own minimum. Its phonon energy is from the cell's curvature along Q about that minimum, and its Huang–Rhys factor counts the phonons in its relaxation. A barrier on the curves is the least classical energy at which the two states meet, with the carrier at its band's edge. Tunnelling or a crossing off the line can make a real activation energy far lower, and a repulsive centre's field adds to it. Marcus's is (released − λ)²/4λ, for the mean relaxation energy λ, where the two are within twofold. A capture is inverted if it releases more than the final charge's relaxation energy. Light's energies are vertical ones, between the level and that band's edge. They're given where they lie in the gap and both charges keep the carrier on the defect, and don't show that it glows. A width is at half height, for a Gaussian. It takes one vibration along the line for all those in the cell, and so is narrower than they would give wherever soft and stiff ones both take part. A cross-section is for direct capture by many phonons alone, into one final structure, and is the coefficient over √(3kT/m), with the density-of-states mass. It leaves out capture through excited or hydrogen-like states, other vibrations, Auger capture and light, so a real one can be far larger. The carrier is taken to be in its band, though many oxides trap holes by themselves. A host's atom between the sites, with an empty site beside it, has sometimes just swung aside by about 1 Å, with its bonds whole. A small v is a vacancy.", "notes_with_values_in_HSE06_unless_they_name_another_method": ["In this host HSE06 traps a hole with no defect, about 0.11 eV from its band's edge. So a defect binds one only by as much as its level is deeper than that.", "Some of these results are doubtful; see the notes after them."], "band_gap_eV": {"HSE06": 5.72, "DD-r²SCAN": 6.58, "HISS": 6.58, "r²SCAN": 4.59}, "level_above_valence_band_eV": {"HSE06": 3.49, "DD-r²SCAN": 3.87, "HISS": 4.15, "r²SCAN": 2.5}, "distance_between_the_minima_u½Å": {"HSE06": 4.43, "DD-r²SCAN": 4.47, "HISS": 4.43, "r²SCAN": 4.62}, "longest_move_of_an_atom_Å": {"HSE06": 0.46, "DD-r²SCAN": 0.46, "HISS": 0.46, "r²SCAN": 0.48}, "part_of_each_relaxation_energy_from_ions_beyond_the_cell_eV": 0.28, "states": [{"charge": 3, "net_spin_μB": 0, "structure_in_HSE06": "One Al lies between the sites, with 5 O at 1.83 to 1.99 Å, 1 S at 2.30 Å and 2 Hf at 2.76 to 2.83 Å. One S lies between the sites, with 2 O at 1.55 to 1.59 Å, 1 Al at 2.30 Å and 2 Hf at 2.68 to 3.31 Å. A 7-fold site of Hf is empty, 1.27 Å from the Al and 1.03 Å from the S. A 3-fold site of O is empty, 3.13 Å from the Al and 1.44 Å from the S. The two empty sites are 2.05 Å apart. Those two atoms are 2.30 Å apart.", "relaxation_energy_eV": {"HSE06": 3.07, "DD-r²SCAN": 3.17, "HISS": 3.41, "r²SCAN": 2.7}, "phonon_energy_meV": {"HSE06": 59, "DD-r²SCAN": 60, "HISS": 62, "r²SCAN": 57}, "Huang_Rhys_factor": {"HSE06": 51.0, "DD-r²SCAN": 52.0, "HISS": 54.0, "r²SCAN": 46.0}}, {"charge": 2, "net_spin_μB": 1, "structure_in_HSE06": "One Al lies between the sites, with 5 O at 1.82 to 2.22 Å, 1 S at 2.27 Å and 1 Hf at 2.81 Å. One S lies between the sites, with 1 O at 1.58 Å, 1 Al at 2.27 Å and 2 Hf at 2.73 to 3.26 Å. A 7-fold site of Hf is empty, 1.11 Å from the Al and 1.19 Å from the S. A 3-fold site of O is empty, 2.96 Å from the Al and 1.21 Å from the S. The two empty sites are 2.05 Å apart. Those two atoms are 2.27 Å apart.", "relaxation_is_a_rough_one_from_an_extended_curve_in": "HSE06, DD-r²SCAN, HISS and r²SCAN", "relaxation_energy_eV": {"HSE06": 2.48, "DD-r²SCAN": 2.62, "HISS": 2.68, "r²SCAN": 2.29}, "phonon_energy_meV": {"HSE06": 30, "DD-r²SCAN": 30, "HISS": 30, "r²SCAN": 28}, "Huang_Rhys_factor": {"HSE06": 78.0, "DD-r²SCAN": 82.0, "HISS": 83.0, "r²SCAN": 76.0}}], "electron_capture": {"reaction": "Al_Hf–S_O(+3) + e⁻ → Al_Hf–S_O(+2)", "centre": "attractive", "energy_released_eV": {"HSE06": 2.23, "DD-r²SCAN": 2.71, "HISS": 2.43, "r²SCAN": 2.09}, "barrier_rests_on_an_extended_curve_in": "HSE06, DD-r²SCAN, HISS and r²SCAN", "barrier_on_the_curves_eV": {"HSE06": 0.01, "DD-r²SCAN": 0.0, "HISS": 0.01, "r²SCAN": 0.01}, "Marcus's_barrier_eV": {"HSE06": 0.03, "DD-r²SCAN": 0.0, "HISS": 0.03, "r²SCAN": 0.02}, "absorbed_light_that_frees_the_carrier_eV": {"HSE06": 5.3, "DD-r²SCAN": 5.88, "HISS": 5.84}, "doubts_on_the_cross_section": "A value over 2.7e-14 cm² passes what s-wave scattering allows at 300 K, so it only shows that the capture is very fast.", "direct_multiphonon_cross_section_at_300_K_cm²": {"HSE06": 3.6e-13, "DD-r²SCAN": 4.7e-13, "HISS": 3.5e-13, "r²SCAN": 4.6e-13}, "its_range_among_the_hybrids_in_decades": 0.1, "in_HSE06": {"coupling_eV_per_u½Å": 0.019, "coupling_taken_at": "Al_Hf–S_O(+2)", "Sommerfeld_factor_at_300_K": 31.0, "coefficient_at_300_K_cm³_per_s": 3.3e-06, "cross_section_cm²": {"150 K": 7.5e-13, "450 K": 2.2e-13}, "its_activation_energy_near_300_K_eV": -0.03}}, "hole_capture": {"reaction": "Al_Hf–S_O(+2) + h⁺ → Al_Hf–S_O(+3)", "centre": "repulsive", "energy_released_eV": {"HSE06": 3.49, "DD-r²SCAN": 3.87, "HISS": 4.15, "r²SCAN": 2.5}, "barrier_on_the_curves_eV": {"HSE06": 0.03, "DD-r²SCAN": 0.08, "HISS": 0.08, "r²SCAN": 0.01}, "Marcus's_barrier_eV": {"HSE06": 0.05, "DD-r²SCAN": 0.08, "HISS": 0.1, "r²SCAN": 0.0}, "emitted_light_eV": {"HSE06": 0.42, "DD-r²SCAN": 0.7, "HISS": 0.74}, "doubts_on_the_cross_section": "In HSE06, DD-r²SCAN and HISS the curves cross close to the minimum at which the coupling was taken, where a coupling that is linear in the move vanishes, so the cross-section may be off tenfold or more, mostly by being too small. A point charge overstates the repulsion of so heavy or weakly screened a carrier.", "direct_multiphonon_cross_section_at_300_K_cm²": {"HSE06": 6.6e-23, "DD-r²SCAN": 3e-23, "HISS": 3.1e-23}, "its_range_among_the_hybrids_in_decades": 0.3, "in_HSE06": {"coupling_eV_per_u½Å": 0.0057, "coupling_taken_at": "Al_Hf–S_O(+2)", "Sommerfeld_factor_at_300_K": 6.9e-06, "coefficient_at_300_K_cm³_per_s": 4.3e-16, "cross_section_cm²": {"150 K": 1.1e-24, "450 K": 4.6e-22}, "its_activation_energy_near_300_K_eV": 0.14}}, "agreement_between_methods": {"the_level_lies": {"in the gap's upper half": "HSE06, DD-r²SCAN, HISS and r²SCAN"}, "the_lower_barrier_on_the_curves_is": {"neither, within 0.05 eV or both too high": "HSE06 and r²SCAN", "the electron's": "DD-r²SCAN and HISS"}, "the_electron's_capture_is": {"not inverted": "HSE06, HISS and r²SCAN", "inverted": "DD-r²SCAN"}, "the_hole's_capture_is": {"inverted": "HSE06, DD-r²SCAN and HISS", "not inverted": "r²SCAN"}, "range_of_λ_among_the_hybrids_as_percent_of_its_mean": 9}, "atoms_in_HSE06": {"orbital_that_takes_the_carrier": "By Löwdin's projections at x = 0.5 and one k-point, which can make like atoms differ, it has 49% on S1 (mostly p), 25% on O2 (mostly p) and 7% on O1 (mostly p), and 2% on the half of the atoms that is furthest from the defect.", "bonds_and_near_distances_that_change_most_Å_from_+3_to_+2": ["O2–S1 1.587 → 2.294", "Hf4–S1 3.483 → 3.851", "Hf1–S1 3.624 → 3.260", "Hf4–O2 2.240 → 2.012", "O7–Al1 1.995 → 2.218", "Hf2–O2 2.151 → 1.991"], "columns": "atom | place at x = 0, in Å from the defect's middle | move to x = 1, in Å | moments at x = 0 and 1, in μB | Bader charges likewise", "nearest_atoms": ["Al1 | -1.61 0.08 -0.26 | 0.17 -0.01 0.02 | 0.00 0.01 | 2.56 2.55", "S1 | 0.62 0.44 0.17 | 0.21 -0.21 -0.35 | 0.00 0.49 | 1.23 0.39", "O1 | 0.95 1.65 -0.73 | 0.01 0.05 0.01 | 0.00 0.09 | -1.38 -1.33", "O2 | 0.54 1.02 1.65 | -0.08 -0.04 0.31 | 0.00 0.25 | -1.34 -1.19", "O3 | -1.98 1.42 0.94 | 0.01 -0.04 -0.04 | 0.00 0.00 | -1.50 -1.51", "O4 | -1.18 -1.20 -1.50 | -0.02 -0.03 -0.02 | 0.00 0.01 | -1.49 -1.49", "O5 | -1.60 1.29 -1.67 | 0.04 -0.02 0.00 | 0.00 0.00 | -1.50 -1.50", "O6 | -1.52 -1.26 1.11 | 0.02 -0.01 -0.02 | 0.00 0.00 | -1.47 -1.48", "O7 | -3.48 -0.56 -0.03 | -0.05 -0.05 0.04 | 0.00 0.00 | -1.47 -1.43", "Hf1 | 2.64 -2.46 -0.62 | -0.01 0.02 0.00 | 0.00 0.01 | 2.75 2.75", "Hf2 | 2.26 -0.14 2.21 | -0.12 0.07 -0.01 | 0.00 0.02 | 2.71 2.72", "O8 | 3.47 -1.29 1.01 | -0.03 0.02 -0.01 | 0.00 0.00 | -1.42 -1.43", "O9 | 1.71 -1.51 -2.24 | 0.06 -0.11 -0.13 | 0.00 0.04 | -1.36 -1.36", "O10 | 0.94 -1.58 2.70 | 0.02 -0.08 -0.01 | 0.00 0.00 | -1.37 -1.37", "Hf3 | 2.67 2.94 -0.51 | 0.00 0.01 0.01 | 0.00 0.01 | 2.77 2.76", "Hf4 | -0.87 2.51 2.55 | 0.07 -0.07 -0.02 | 0.00 0.02 | 2.80 2.78", "O11 | -0.02 1.70 4.30 | -0.07 0.12 0.15 | 0.00 0.01 | -1.36 -1.35"]}, "curves_in_HSE06": {"columns": "x | Q in u½Å | the cell's energy in eV above its own minimum, of Al_Hf–S_O(+3) | of Al_Hf–S_O(+2). Brackets mark a point that the curve leaves out, as one charge's electrons are changing their state there or before it, and a dash one that wasn't obtained.", "points": ["-0.44 | -1.93 | 2.659 | –", "-0.34 | -1.52 | 1.447 | –", "-0.24 | -1.08 | 0.627 | –", "-0.17 | -0.75 | 0.276 | (2.123)", "0.00 | 0.00 | 0.000 | (1.757)", "0.25 | 1.11 | 0.355 | 1.216", "0.50 | 2.21 | 1.087 | 0.549", "0.75 | 3.32 | 1.932 | 0.133", "1.00 | 4.43 | 2.786 | 0.000", "1.25 | 5.55 | 3.622 | 0.126", "1.56 | 6.90 | 4.571 | 0.578", "1.89 | 8.36 | (5.573) | 1.380", "2.25 | 9.94 | – | 2.594"]}, "host_crystal": {"primitive_cell_Å": ["5.1136 0.0000 -0.0068", "0.0000 5.1816 0.0000", "-0.8647 0.0000 5.2237"], "supercell_matrix": [[-1, 2, -1], [1, 2, 1], [2, -1, -1]], "nearest_image_Å": 12.4, "means_over_directions_in_r²SCAN": {"optical_permittivity": 4.55, "static_permittivity": 17.6, "mean_longitudinal_optical_phonon_meV": 83}, "masses_of_one_band_and_valley_in_HSE06": {"electron": {"density_of_states": 1.6, "harmonic_mean": 1.3}, "hole": {"density_of_states": 3.1, "harmonic_mean": 2.7}}}, "notes_on_the_results": {"notes_with_values_in_HSE06_unless_they_name_another_method": ["In Al_Hf–S_O(+3), Al has left its site.", "In Al_Hf–S_O(+3), S has left its site.", "In Al_Hf–S_O(+2), Al has left its site.", "In Al_Hf–S_O(+2), S has left its site.", "Al_Hf–S_O(+2) is never the lowest charge (a negative U), by at least 1.09 eV: +3 and -1 are equal at 2.41 eV from the valence band's edge, though their lowest states and its own aren't all on one kind of site."]}, "run_times": ["HSE06 relaxation and search for lower electronic states in our DFT code, 3 runs (144 atoms): 31 to 49 s each on one H100.", "HSE06 in our DFT code: both charges' relaxations, the points of both curves, and the searches for lower electronic states (144 atoms): 243 s on one H100.", "HSE06 relaxation of the perfect supercell, and band edges in the primitive cell, in our DFT code (144 atoms): 19 s on one H200.", "HSE06 electron–phonon couplings with the band edges in our DFT code (144 atoms): 163 s on one H100.", "DD-r²SCAN in our DFT code: both charges' relaxations, the points of both curves, and the searches for lower electronic states (144 atoms): 325 s on one H100.", "DD-r²SCAN relaxation of the perfect supercell, and band edges in the primitive cell, in our DFT code (144 atoms): 17 s on one H200.", "HISS in our DFT code: both charges' relaxations, the points of both curves, and the searches for lower electronic states (144 atoms): 382 s on one H100.", "HISS relaxation of the perfect supercell, and band edges in the primitive cell, in our DFT code (144 atoms): 49 s on one H200.", "r²SCAN in our DFT code: both charges' relaxations, the points of both curves, and the searches for lower electronic states (144 atoms): 1,524 s on 32 vCPUs (AMD EPYC 9755).", "r²SCAN relaxation of the perfect supercell, and band edges in the primitive cell, in our DFT code (144 atoms): 20 s on 32 vCPUs (AMD EPYC)."]}